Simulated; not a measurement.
{"material": "amorphous SiO₂/largely crystalline HfO₂ with an oxide layer of 75% Sr and 25% Sn", "family": "dipole layers between amorphous silica and largely crystalline hafnia", "design": {"dopant": "Sr", "codopant": "Sn", "share": 25}, "added_cations_1e14_per_cm2": {"Sn": 1.81, "Sr": 5.44}, "method": "Learned potentials made this structure. NEP89 quenched the two films, and PET-MAD relaxed them, and then, with every mass set to 25 u, melted the middle of the stack at 5000 K, held it at 3200 K for 4.5 ps, cooled it to 1400 K in 9 ps and then to 100 K, and relaxed it. r²SCAN at 500 eV (PAW, Γ point, dipole correction) then relaxed it for up to 12 steps, towards 0.12 eV/Å. Atoms tagged 0 stayed where the potentials put them, and those tagged 2 moved as one body. The undoped stacks' and crystalline oxides' values were calculated beforehand in the DFT code, with the same PAW files. A threshold shift is the vacuum step of a blank, which is the same stack with a layer of HfO₂, less this stack's.", "check_against_measurements": "This method missed its check: for six elements, differences between mean shifts were 0.32 V off, where 0.25 was allowed and predicting no change gives 0.44. That supports a large change's direction, and not its size. The other quantities are unchecked. No measured shift was compared for Sn. Measured with Sr alone, in other stacks: the most negative of five caps of unknown dose (Kirsch et al., Applied Physics Letters, 2008), whose shifts were 0.25 to 0.6 V in size (Sivasubramani et al., VLSI Symposium 2007).", "limits": "There is no silicon channel, gate metal or fixed charge, and the layer was put at the interface by hand. The potentials have no explicit long-range electrostatics. PET-MAD's energies favour large dipoles more than r²SCAN's do, so it probably exaggerates differences between layers. The slab's free faces can set its gap. The melt's height is fixed by an assumed volume for each oxide, which the added thickness mostly repeats.", "note": "This is one small glass. Its step scatters from glass to glass by 0.6 to 1.2 V, depending on the layer, so only the mean of many is a prediction. A state's shares are as the DFT code divides it among the atoms, and another division would give other shares.", "zero_of_the_shifts": "The blank only adds HfO₂ to HfO₂, which should shift nothing, yet its vacuum step lies 0.26 ± 0.05 V from that of the stack with no layer, for an unknown cause. So the zero of these shifts is unsure by about that much, and those from the blank were mostly more negative than the measured ones.", "threshold_shift_of_all_cells_V": {"mean": -0.89, "standard_error": 0.088, "cells": 121, "mean_from_the_stack_with_no_layer": -0.623}, "r2SCAN": {"vacuum_step_hafnia_less_silica_eV": -0.33, "slab_gap_eV": 3.524, "highest_filled_state_shares": {"O": 0.95, "Si": 0.0, "Hf": 0.04, "Sr": 0.0, "Sn": 0.0}, "lowest_empty_state_shares": {"O": 0.6, "Si": 0.02, "Hf": 0.05, "Sr": 0.05, "Sn": 0.28}, "threshold_shift_V": -1.035, "largest_force_left_eV_per_angstrom": 0.196, "dopants": {"Sn": {"effective_coordination_number": 4.05, "oxygen_bond_angstrom": 1.984, "share_of_its_oxygens_on_Si": 0.38, "share_of_its_oxygens_on_Hf": 0.5}, "Sr": {"effective_coordination_number": 5.25, "oxygen_bond_angstrom": 2.525, "share_of_its_oxygens_on_Si": 0.71, "share_of_its_oxygens_on_Hf": 0.38}}, "Si_O_Si_bridges": 41, "oxygens_on_one_Si": 14, "O_O_bonds": 0}, "structure_from_the_learned_potentials": {"cell_angstrom": [10.5, 10.5, 29.0], "elements": "O O O O O Si Si O Si Si Si Si O O O O O O Si O O O Si O Si Si O Si Si O O O O O O Si O O O O Si O O O O Si Si Si O O O Si Si Si O O O O O O O Si O O O Si O O Si Si O O Hf O O O Hf Hf O O O O Hf O O Hf O O Hf O Hf O O O Hf O O O O O Hf Hf O O O O O O O Hf O O O O O O O Hf Hf Hf Hf O O O O O Hf O O Hf Hf O O Hf Hf O O Hf Hf O Hf Hf O O Sr O Sr O Sr O Sn O Sr Sr O O O Sn O Sr O O", "tags": "000111011101001011000011101100111010001100010100101011000010011110001111122112112121112111222211122221122222211211121122211122222212112112111221111111111111111111", "positions_angstrom": [[0.65, 7.372, 8.556], [7.923, 1.244, 8.785], [8.606, 9.774, 5.772], [3.115, 2.45, 12.826], [3.412, 9.312, 9.818], [7.302, 7.315, 9.851], [7.054, 9.508, 6.214], [7.05, 6.033, 10.824], [8.063, 2.85, 9.149], [6.197, 4.658, 10.869], [3.577, 5.791, 7.147], [4.956, 9.518, 10.546], [9.646, 9.429, 8.079], [1.666, 3.479, 5.22], [8.813, 7.955, 10.06], [0.365, 2.667, 7.318], [0.584, 2.468, 12.025], [2.262, 5.724, 11.301], [6.63, 6.561, 6.95], [2.725, 1.775, 6.841], [2.504, 6.864, 6.548], [7.392, 6.573, 8.394], [4.287, 7.543, 15.123], [2.228, 0.677, 11.187], [8.979, 1.201, 16.554], [6.426, 0.661, 8.522], [5.561, 0.385, 9.851], [9.787, 3.41, 11.662], [10.016, 9.482, 6.511], [9.395, 3.806, 5.447], [9.291, 3.0, 10.175], [10.265, 4.942, 11.607], [6.042, 8.325, 10.108], [0.58, 0.2, 6.328], [8.654, 3.518, 18.316], [1.262, 1.297, 7.331], [8.175, 3.65, 7.76], [7.003, 2.709, 5.521], [6.749, 3.479, 9.907], [4.608, 4.923, 10.563], [0.353, 3.848, 6.171], [1.536, 0.612, 8.76], [5.041, 6.431, 7.238], [5.433, 8.641, 14.924], [3.737, 4.37, 6.401], [0.952, 5.699, 12.446], [5.783, 1.675, 5.83], [3.136, 2.977, 5.836], [8.67, 3.205, 12.816], [4.432, 2.27, 5.103], [6.238, 4.217, 12.426], [7.929, 3.869, 6.174], [3.02, 4.87, 10.116], [2.033, 10.176, 9.93], [6.676, 9.743, 7.787], [6.801, 7.912, 6.045], [5.627, 1.62, 7.464], [6.175, 0.134, 5.388], [3.295, 7.203, 13.896], [0.434, 5.36, 6.788], [0.163, 8.031, 6.095], [10.161, 8.457, 9.28], [0.741, 9.206, 10.294], [10.121, 2.337, 16.386], [4.66, 9.637, 12.089], [0.928, 6.899, 7.001], [2.892, 5.455, 8.578], [7.207, 5.324, 6.063], [7.179, 3.348, 13.53], [2.169, 2.277, 11.559], [2.506, 3.313, 10.31], [1.45, 4.755, 13.687], [0.025, 2.603, 18.526], [1.666, 0.067, 21.884], [10.411, 8.172, 23.894], [6.888, 6.439, 20.236], [6.906, 7.687, 18.613], [3.414, 1.484, 22.368], [9.518, 10.394, 15.72], [10.487, 1.278, 20.226], [6.915, 0.114, 23.839], [6.907, 9.198, 20.075], [10.412, 6.732, 22.371], [10.444, 7.749, 16.284], [3.381, 1.159, 20.272], [8.655, 4.952, 19.82], [5.162, 7.847, 22.081], [5.107, 6.394, 18.278], [1.672, 10.488, 19.756], [9.106, 0.934, 18.195], [5.163, 9.32, 23.469], [8.674, 5.319, 21.885], [3.413, 0.115, 23.84], [8.66, 7.845, 22.083], [3.326, 2.577, 17.909], [3.316, 9.202, 19.822], [7.421, 1.582, 16.514], [6.909, 8.173, 23.897], [5.163, 2.598, 22.077], [6.914, 5.363, 23.84], [5.163, 4.07, 23.468], [1.699, 5.15, 19.708], [4.709, 5.91, 15.365], [10.416, 5.364, 23.844], [3.413, 5.365, 23.842], [3.414, 8.175, 23.895], [8.674, 0.067, 21.885], [1.665, 5.317, 21.885], [10.415, 0.113, 23.842], [10.324, 7.7, 18.571], [3.513, 3.956, 19.497], [8.663, 2.596, 22.082], [3.418, 6.452, 20.219], [0.014, 6.48, 20.254], [8.767, 6.352, 18.445], [1.662, 7.845, 22.084], [10.415, 9.178, 19.996], [3.515, 7.745, 18.449], [3.412, 6.735, 22.37], [6.911, 6.734, 22.371], [1.663, 9.32, 23.47], [3.304, 2.762, 16.001], [6.811, 3.892, 19.953], [10.491, 3.981, 20.03], [5.168, 0.071, 21.884], [10.415, 2.923, 23.892], [8.664, 9.319, 23.47], [6.911, 2.924, 23.893], [1.666, 2.596, 22.08], [1.666, 4.069, 23.469], [8.662, 10.221, 19.799], [3.415, 2.923, 23.894], [6.99, 1.196, 20.071], [5.166, 5.056, 19.79], [6.912, 1.486, 22.369], [1.671, 6.616, 18.278], [8.567, 8.861, 18.164], [8.666, 4.069, 23.469], [5.097, 10.394, 19.727], [5.037, 1.369, 18.269], [6.909, 2.396, 18.392], [10.414, 1.482, 22.368], [5.164, 5.32, 21.883], [5.643, 3.874, 17.638], [3.922, 4.768, 13.335], [5.247, 8.932, 18.233], [1.328, 2.363, 14.651], [6.469, 1.977, 13.772], [2.212, 8.796, 12.628], [1.512, 3.934, 17.958], [0.892, 9.476, 16.084], [7.269, 4.373, 14.807], [4.689, 0.576, 14.113], [7.919, 8.539, 15.285], [0.555, 7.152, 12.905], [1.416, 9.243, 17.984], [3.254, 7.852, 16.392], [6.262, 5.189, 16.309], [7.105, 6.899, 16.632], [1.582, 5.991, 15.823], [1.727, 1.342, 18.181], [1.903, 10.314, 14.669]]}, "structure_after_r2SCAN": {"cell_angstrom": [10.5, 10.5, 29.0], "elements": "O O O O O Si Si O Si Si Si Si O O O O O O Si O O O Si O Si Si O Si Si O O O O O O Si O O O O Si O O O O Si Si Si O O O Si Si Si O O O O O O O Si O O O Si O O Si Si O O Hf O O O Hf Hf O O O O Hf O O Hf O O Hf O Hf O O O Hf O O O O O Hf Hf O O O O O O O Hf O O O O O O O Hf Hf Hf Hf O O O O O Hf O O Hf Hf O O Hf Hf O O Hf Hf O Hf Hf O O Sr O Sr O Sr O Sn O Sr Sr O O O Sn O Sr O O", "tags": "000111011101001011000011101100111010001100010100101011000010011110001111122112112121112111222211122221122222211211121122211122222212112112111221111111111111111111", "positions_angstrom": [[0.65, 7.372, 8.556], [7.923, 1.244, 8.785], [8.606, 9.774, 5.772], [3.35, 2.454, 12.656], [3.435, 9.257, 9.682], [7.343, 7.286, 9.854], [7.054, 9.508, 6.214], [7.134, 6.018, 10.844], [8.147, 2.837, 9.149], [6.297, 4.63, 10.897], [3.577, 5.791, 7.147], [4.963, 9.443, 10.432], [9.646, 9.429, 8.079], [1.666, 3.479, 5.22], [8.836, 7.958, 10.064], [0.365, 2.667, 7.318], [0.763, 2.42, 11.944], [2.425, 5.68, 11.285], [6.63, 6.561, 6.95], [2.725, 1.775, 6.841], [2.504, 6.864, 6.548], [7.392, 6.573, 8.394], [4.605, 7.682, 14.967], [2.388, 0.644, 11.114], [9.764, 1.273, 16.533], [6.426, 0.661, 8.522], [5.56, 0.358, 9.838], [9.961, 3.367, 11.588], [10.016, 9.482, 6.511], [9.395, 3.806, 5.447], [9.444, 2.974, 10.091], [10.457, 4.887, 11.578], [6.064, 8.275, 10.032], [0.58, 0.2, 6.328], [9.272, 3.596, 18.278], [1.262, 1.297, 7.331], [8.175, 3.65, 7.76], [7.003, 2.709, 5.521], [6.877, 3.451, 9.959], [4.739, 4.885, 10.491], [0.353, 3.848, 6.171], [1.536, 0.612, 8.76], [5.041, 6.431, 7.238], [5.672, 8.851, 14.706], [3.737, 4.37, 6.401], [1.146, 5.638, 12.433], [5.783, 1.675, 5.83], [3.136, 2.977, 5.836], [8.829, 3.137, 12.712], [4.432, 2.27, 5.103], [6.37, 4.157, 12.445], [7.929, 3.869, 6.174], [3.142, 4.841, 10.094], [2.078, 10.146, 9.885], [6.676, 9.743, 7.787], [6.801, 7.912, 6.045], [5.627, 1.62, 7.464], [6.175, 0.134, 5.388], [3.536, 7.194, 13.862], [0.434, 5.36, 6.788], [0.163, 8.031, 6.095], [10.178, 8.463, 9.285], [0.774, 9.208, 10.28], [10.685, 2.582, 16.332], [4.672, 9.514, 11.968], [0.928, 6.899, 7.001], [2.892, 5.455, 8.578], [7.207, 5.324, 6.063], [7.41, 3.356, 13.529], [2.339, 2.254, 11.445], [2.626, 3.276, 10.188], [1.675, 4.704, 13.663], [0.685, 2.778, 18.457], [2.329, 0.246, 21.785], [11.073, 8.351, 23.795], [7.522, 6.599, 20.142], [7.541, 7.865, 18.539], [4.076, 1.662, 22.269], [10.34, 10.561, 15.602], [11.198, 1.491, 20.161], [7.578, 0.292, 23.74], [7.524, 9.366, 19.98], [11.074, 6.911, 22.272], [11.124, 7.865, 16.336], [4.054, 1.328, 20.192], [9.262, 5.099, 19.723], [5.825, 8.025, 21.982], [5.748, 6.592, 18.144], [2.339, 10.7, 19.66], [10.066, 0.968, 18.11], [5.826, 9.498, 23.37], [9.336, 5.497, 21.786], [4.075, 0.293, 23.742], [9.322, 8.023, 21.984], [3.937, 2.881, 17.682], [3.997, 9.382, 19.751], [8.152, 1.436, 16.568], [7.572, 8.351, 23.798], [5.825, 2.776, 21.978], [7.577, 5.541, 23.741], [5.826, 4.248, 23.369], [2.324, 5.345, 19.633], [5.186, 6.145, 15.3], [11.078, 5.542, 23.745], [4.076, 5.543, 23.743], [4.076, 8.353, 23.796], [9.336, 0.245, 21.786], [2.328, 5.495, 21.786], [11.078, 0.291, 23.743], [10.943, 7.888, 18.489], [4.146, 4.159, 19.348], [9.326, 2.774, 21.983], [4.074, 6.655, 20.114], [0.641, 6.659, 20.153], [9.366, 6.496, 18.337], [2.325, 8.024, 21.985], [11.056, 9.367, 19.904], [4.107, 7.966, 18.355], [4.074, 6.913, 22.271], [7.573, 6.912, 22.272], [2.326, 9.498, 23.371], [3.712, 3.154, 15.765], [7.378, 4.064, 19.791], [11.12, 4.175, 19.937], [5.83, 0.249, 21.785], [11.077, 3.101, 23.793], [9.326, 9.497, 23.371], [7.574, 3.102, 23.794], [2.328, 2.774, 21.981], [2.328, 4.247, 23.37], [9.305, 10.395, 19.703], [4.078, 3.102, 23.795], [7.647, 1.376, 19.864], [5.773, 5.274, 19.7], [7.575, 1.664, 22.27], [2.315, 6.789, 18.219], [9.172, 9.045, 18.087], [9.329, 4.247, 23.37], [5.734, 10.603, 19.601], [5.604, 1.597, 18.115], [7.452, 2.613, 18.222], [11.077, 1.66, 22.269], [5.827, 5.498, 21.784], [6.229, 4.08, 17.405], [4.171, 4.649, 13.568], [5.885, 9.154, 18.066], [1.669, 2.299, 14.52], [6.738, 1.981, 13.885], [2.351, 8.702, 12.547], [2.118, 4.154, 17.854], [1.685, 9.465, 16.016], [7.606, 4.438, 14.732], [4.856, 0.596, 13.771], [7.888, 9.437, 15.559], [0.737, 7.089, 12.87], [2.144, 9.422, 17.953], [3.653, 8.086, 16.278], [6.805, 5.545, 16.196], [7.694, 7.248, 16.46], [1.908, 5.908, 15.843], [2.449, 1.571, 18.07], [2.521, 10.339, 14.519]]}, "run_times": ["melt and quench of 2 cells with the learned potential PET-MAD, 64 runs (162 atoms): 2,131 to 4,715 s each on 4 vCPUs (AMD EPYC, Intel Xeon).", "r²SCAN relaxation, 127 runs (162 atoms): 116 to 2,075 s each on 16 vCPUs (AMD EPYC, Intel Xeon).", "HSE06 single point, 3 runs (162 atoms): 518 to 958 s each on 16 vCPUs (AMD EPYC)."]}